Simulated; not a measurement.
{"molecule": "GaCl2(OCH2CF3)", "what": "The cross section and rate for the ionisation of dichloro(2,2,2-trifluoroethoxo)gallium by electrons, with its polarisability, in the gas", "formula": "C2H2Cl2F3GaO", "ligands": {"OCH2CF3": "2,2,2-trifluoroethoxo"}, "about": "Each species is calculated as one molecule in vacuum, in its lowest form found. Molecules are chosen to fill series, and some have never been made.", "series": ["The ions of MCl2(OCH2CF3), in the gas", "The ions of GaCl2X, in the gas"], "method": {"structure": "The lowest form found of the neutral, a singlet, from starts that the learned potential OrbMol-v2 proposed. It was relaxed in ωB97X-D3(BJ), in PySCF.", "cross_section": "The binary-encounter-Bethe (BEB) model of Kim and Rudd (Phys. Rev. A 50, 3954), a formula with no fitted constant, on the binding and kinetic energies of Hartree–Fock orbitals from PySCF 2.15.1. Those are in def2-TZVP. The level with the largest share (69%) of the orbital that ωB97X-D3(BJ)'s ion lacks is moved to ωB97M-V's vertical ionisation energy, as is any that lies above that, and the others keep Hartree–Fock's energies, which are often too deep. The rates depend strongly on those levels, so they're rougher than the peak. It's the total over all the ions that a collision gives, but leaves out excitation followed by autoionisation. Orbitals of like energies are listed together. Atoms beyond Ne have that basis uncontracted, and SBKJC core potentials, after Huo and Kim (Chem. Phys. Lett. 319, 576). Ionisation from those cores is left out.", "on_G₀W₀'s_levels": "The same sum, on ωB97X-D3(BJ)'s orbitals in that basis, with their binding energies from PySCF's G₀W₀ (density-fitted, by analytic continuation), and with no level moved. Each estimates a band of the photoelectron spectrum, without spin–orbit coupling, though beyond about 20 eV a real band often breaks up into satellites. Levels that DFT puts deeper than 40 eV only keep DFT's energies, and are marked so. A level's make-up is Löwdin's, in the free atoms' orbitals.", "dipole_and_polarisability": "ωB97M-V without its VV10 term, in PySCF, with all electrons in x2c-TZVPPall and diffuse functions. The polarisability is the electronic part alone, from the dipole in small static fields."}, "checks_against_measurements": ["On 13 measured peak cross sections of main-group molecules (etchants, CO2 and halides of Si, Ga, Ge and Sn), BEB on Hartree–Fock's levels is off by a mean of 1.54 Å² (20.6%), and it misses the limits that were set beforehand (20% in values, 50% in their differences, and 85% of those with the right sign). Its mean signed error is -9.8%, and its largest is 3.71 Å². Its differences between related molecules are 38% off, and 10 of the 11 that are clearly not zero have the right sign. On those 13, BEB on G₀W₀'s levels is off by 22.7%, and misses the limits too. On 7 more (alcohols, oxides of nitrogen and C2H2), which are too few to judge, the two are off by 12.5% and 20.6%, or 16.1% and 19.5% with a rough value for SiMe4.", "The rates, and the cross sections away from the peak, aren't checked.", "On 240 measured photoelectron bands up to 20 eV, of 50 small closed-shell molecules with no metal (matched in order), G₀W₀ is off by a mean of 0.24 eV (1.6%) and at most 1.0 eV, which passes the limit of 3% that was set beforehand. On 58 measured first bands of closed shells, many with heavy atoms, G₀W₀ is off by a mean of 0.15 eV (1.3%) and at most 0.5 eV, which passes the limit of 3% that was set beforehand. Radicals' aren't checked.", "On 16 measured polarisabilities (of hydrides, halides, three metallocenes and OsO4), ωB97M-V is off by a mean of 0.31 Å³ (3.6%), which passes the limit of 6% that was set beforehand, as do its trends. It had no case like this one, so this counts as unchecked."], "vertical_ionisation_energy_eV": {"ωB97M-V": 11.22, "PBE0-D3(BJ)": 10.94, "r²SCAN-D4": 10.6, "B2GP-PLYP-D3(BJ)": 11.35}, "Hartree–Fock_orbitals_[binding_eV,kinetic_eV,electrons]": [[12.8, 26.1, 4], [13.0, 36.0, 2], [13.1, 45.8, 2, "moved to the ionisation energy"], [13.5, 32.5, 2], [13.9, 47.2, 2], [14.3, 30.6, 2], [16.0, 34.2, 2], [17.2, 65.0, 2], [17.6, 46.5, 2], [18.3, 70.3, 2], [18.5, 86.8, 2], [19.1, 82.4, 4], [20.3, 80.7, 4], [22.2, 60.8, 2], [23.2, 74.1, 4], [25.5, 67.3, 2], [28.8, 64.9, 2], [29.6, 30.8, 4], [34.2, 339.7, 10], [37.7, 88.7, 2], [45.3, 105.2, 4], [47.8, 91.4, 2], [125.3, 166.7, 6], [181.2, 88.5, 2], [311.1, 436.2, 4], [560.0, 794.4, 2], [717.5, 1013.4, 6]], "BEB_cross_section_Å²": {"12 eV": 0.0617, "15 eV": 0.982, "20 eV": 3.57, "30 eV": 8.29, "50 eV": 13.2, "70 eV": 14.9, "100 eV": 15.3, "200 eV": 13.2, "500 eV": 8.44, "1000 eV": 5.33}, "its_peak": {"eV": 94, "Å²": 15.3}, "BEB_rate_coefficient_for_Maxwellian_electrons_m³_per_s": {"kT = 2 eV": {"value": 1.3e-16, "with_the_methods'_highest_and_lowest_ionisation_energies": [1.3e-16, 1.5e-16]}, "kT = 3 eV": {"value": 1.5e-15, "with_the_methods'_highest_and_lowest_ionisation_energies": [1.5e-15, 1.6e-15]}, "kT = 5 eV": {"value": 1.3e-14, "with_the_methods'_highest_and_lowest_ionisation_energies": [1.3e-14, 1.3e-14]}, "kT = 10 eV": {"value": 8.1e-14, "with_the_methods'_highest_and_lowest_ionisation_energies": [8.1e-14, 8.3e-14]}}, "on_G₀W₀'s_levels": {"G₀W₀_levels_[binding_eV,kinetic_eV,electrons,make-up]": [[11.6, 60.5, 2, "68% O 2p"], [12.0, 49.3, 2, "50% Cl 3p, 36% O 2p"], [12.2, 27.5, 4, "96% Cl 3p"], [12.7, 28.1, 2, "81% Cl 3p"], [12.8, 36.4, 2, "59% Cl 3p"], [13.6, 30.9, 2, "79% Cl 3p"], [15.0, 52.9, 2, "34% Cl 3p, 24% F 2p"], [15.4, 65.8, 2, "46% F 2p"], [16.0, 95.7, 2, "99% F 2p"], [16.1, 79.1, 2, "72% F 2p"], [16.5, 63.1, 2, "53% F 2p"], [16.8, 76.3, 2, "63% F 2p"], [17.3, 74.9, 2, "69% F 2p"], [17.7, 81.1, 2, "89% F 2p"], [17.9, 53.1, 2, "39% F 2p, 24% C 2p"], [19.8, 55.6, 2, "37% F 2p, 25% C 2p"], [21.0, 75.2, 4, "71% F 2p"], [22.9, 72.2, 2, "45% F 2p"], [25.0, 94.5, 2, "66% Cl 3s, 21% Ga 3d"], [25.3, 79.0, 2, "28% C 2s"], [25.5, 100.6, 2, "61% Cl 3s, 22% Ga 3d"], [28.1, 268.4, 4, "77% Ga 3d"], [28.1, 342.8, 6, "96% Ga 3d"], [31.9, 76.5, 2, "59% O 2s"], [38.9, 105.5, 4, "82% F 2s"], [40.3, 89.6, 2, "68% F 2s, 20% C 2s", "DFT's"], [107.1, 165.5, 6, "100% Ga 3p", "DFT's"], [158.0, 87.8, 2, "99% Ga 3s", "DFT's"], [284.6, 435.7, 4, "100% C 1s", "DFT's"], [523.6, 793.9, 2, "100% O 1s", "DFT's"], [675.6, 1012.8, 6, "100% F 1s", "DFT's"]], "BEB_cross_section_Å²": {"12 eV": 0.0265, "15 eV": 1.37, "20 eV": 4.56, "30 eV": 9.94, "50 eV": 15.2, "70 eV": 17.0, "100 eV": 17.3, "200 eV": 14.9, "500 eV": 9.5, "1000 eV": 6.0}, "its_peak": {"eV": 92, "Å²": 17.4}, "BEB_rate_coefficient_for_Maxwellian_electrons_m³_per_s": {"kT = 2 eV": 1.8e-16, "kT = 3 eV": 2e-15, "kT = 5 eV": 1.6e-14, "kT = 10 eV": 9.7e-14}, "agreement": "Its first level, at 11.59 eV, is 3% above ωB97M-V's vertical ionisation energy. Its peak is 13% above that on Hartree–Fock's levels, and its rate at kT = 3 eV is 31% above theirs."}, "in_ωB97M-V": {"dipole_moment_D": 1.9, "mean_polarisability_Å³": 12.4}, "atoms_in_ωB97X-D3(BJ)_Å": "Ga 0.000 0.000 0.000; Cl -0.664 1.994 -0.126; Cl 0.487 -0.895 1.858; F -2.102 -1.693 -2.566; C -1.492 -2.226 -1.509; F -1.891 -1.473 -0.417; F -1.963 -3.458 -1.323; C 0.026 -2.182 -1.600; O 0.460 -0.858 -1.506; H 0.417 -2.824 -0.800; H 0.317 -2.601 -2.567", "run_times": ["ωB97X-D3(BJ) relaxations of a neutral species, with its vibrations, and its single points in four functionals and with spin–orbit coupling, and its ions at that structure, its Hartree–Fock orbitals and its dipole in small fields, in PySCF (11 atoms): 1,642 s on 8 vCPUs (AMD EPYC).", "ωB97X-D3(BJ) single points of a neutral and its cation, with the neutral's Hartree–Fock orbitals and G0W0 levels, in PySCF (11 atoms): 332 s on 8 vCPUs (AMD EPYC)."]}